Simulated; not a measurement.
{"title": "Electromigration barriers: the Al adatom on CuAl2(110)", "crystal": {"formula": "CuAl2", "structure": "θ phase", "space group": "I4/mcm (140)", "r²SCAN conventional cell's edges in Å, and its angles": [6.002, 6.002, 4.799, 90.0, 90.0, 90.0]}, "face": "A bare cut whose top atoms have shifted to the lowest form that was found within its own cell, 0.03 J/m² under the relaxed ideal cut in r²SCAN. The learned potentials PET-MAD and PET-OMat proposed such forms, and DFT relaxed their lowest few. In it the top layers of Al, Cu and Al are in effect turned by 60°, so that their rows of Cu run along [1-11], and not [001]. There was no search for a wider reconstruction or for segregation. It has Al outermost. The face was chosen before that search, among relaxed ideal cuts. Of this plane's 4 cuts this was the lowest in r²SCAN, at the exact composition. Of the 5 densest lattice planes that were compared, this had the lowest r²SCAN surface energy, as the mean of a cut's two sides. Those cuts are all between whole layers. A face with only part of its top layer wasn't among them, and can be lower.", "method": "Plane-wave PAW DFT, in a periodic slab of 98 atoms, 8.4 Å thick, with its lowest layers held, about 15 Å of vacuum and a dipole correction, at the perfect crystal's lattice at 0 K, with no spin–orbit coupling or zero-point energy. The learned potential PET-MAD proposed the starting structures, and gives none of the values. Structures and vibrations are r²SCAN's, without spin, with 0.25 eV of Gaussian smearing and k-points about 0.25 Å⁻¹ apart. Energies are single points on an interpolated mesh that is twice as fine, extrapolated from 0.15 eV of smearing to none, each with a search for lower electronic and magnetic states at 0.25 Å⁻¹. PBEsol and RPBE take those structures, scaled to their own volumes of the crystal. The smooth cutoff's middle is 450 eV in r²SCAN and 360 eV in the others.", "lab_check": "This method missed its lab check. The main method differed from 11 measured barriers of a metal's own adatom, on faces of Al, Cu, Ir, Rh and W, by 22% on average (9 too high), and gave no value for 1 more. Our limit for passing is 20%. Vacancies, formation energies and compounds' faces are unchecked.", "our_tests": "In r²SCAN, on pure metals, larger slabs moved 47 defects' easiest barriers on average by 5% of their mean size (0.29 eV at most, and 8 by over 10%), their formation energies by 10% (0.22 eV, and 22), and 39 activation energies by 4% (0.28 eV, and 7). Denser k-points moved barriers and activation energies by under 1% on average, and δD's prefactor by up to twofold. Compounds' faces weren't tested so. A search can miss a lower form or route. ", "about": "As this defect travels it carries 1 Al atom with it. A migration barrier is the highest saddle of the lowest route found on which the defect advances without end, over the lowest form that has the same atoms, which needn't lie on that route. How much it carries depends on its number too, so the activation energy adds its formation energy, with atoms taken from or given to the bulk. That is an effective energy at 300 °C, with the chemical potentials that the bulk's single defects set at the exact composition. δD is its number per area in equilibrium, with its vibrations' entropy, times its diffusion coefficient and an atom's volume, on a terrace with no steps or thermal expansion. Neither δD nor the activation energy is given where it forms for under 0.15 eV in this slab, since a face with so cheap a defect wouldn't stay in this form. Rates are from classical harmonic transition-state theory, with the forms in equilibrium with each other, and are poor for barriers under about 0.15 eV. All methods use r²SCAN's vibrations of all the free atoms, in which any mode under 0.6 THz counts as that, but for a saddle's unstable one. Diffusion is that of a walk on the listed hops. A hop with no prefactor of its own takes that of r²SCAN's limiting one, and a form with no vibrations of its own takes the entropy of r²SCAN's lowest. The walk's count of parallel paths can be threefold off. The temperatures stand for a working chip, an accelerated test and the hottest step in making its wiring, at zero pressure. The current's force isn't calculated here. Lengths are in Å, volumes in Å³, charges in e and moments in μB. Bader charges are rough, and are left out where the program found their basins unstable.", "search": {"about": "The potential tried the extra atom's hops, alone and in exchange with a neighbour. The defect could have at most two further misplaced atoms or empty sites, within about 5 Å, and no deeper than 1.6 Å. It sought no saddle over 7 eV. r²SCAN screened the likely hops by single points, and refined the lowest routes by climbing-image elastic bands.", "on the potential": {"forms": 3, "elastic bands": 63}, "in r²SCAN": {"single points": 14, "relaxations": 2, "elastic bands": 2}}, "supercell": [[9.5986, -8.4877, 0.0], [11.9983, 4.2438, 0.0], [0.0, 0.0, 23.0]], "top layers of the clean face, in r²SCAN": {"Al": {"mean Bader charge": 0.7}}, "forms, with energies over each method's lowest": [{"form": 1, "energy, eV": {"r²SCAN": 0.0, "PBEsol": 0.0, "RPBE": 0.0}, "in r²SCAN": {"parts": [{"part": "Al adatom", "height over the top": 0.96, "straight beneath": "Al, 2.6 down", "neighbours": {"Al": "1 at 2.63, 2 at 2.86, 2 at 2.93, 2 at 3.00"}, "Bader charge": 0.04}], "structure": {"elements, in order": "Al28Cu14Al43Cu14", "positions": [[4.7993, 0.7704, 6.5], [14.3979, -5.0143, 6.5], [11.9983, -6.3658, 7.8515], [14.3979, -6.3658, 9.3923], [9.5986, 0.7704, 6.5], [19.1972, -5.0143, 6.5], [7.199, 2.1219, 7.8515], [9.5986, 2.1219, 9.3923], [11.9983, -3.4734, 6.5], [11.9983, -0.7704, 6.5], [9.5986, -2.1219, 7.8515], [11.9983, -2.1219, 9.3923], [14.3979, 0.7704, 6.5], [2.3997, -0.7704, 6.5], [11.9983, 2.1219, 7.8515], [2.3997, -2.1219, 9.3923], [16.7976, -3.4734, 6.5], [16.7976, -0.7704, 6.5], [14.3979, -2.1219, 7.8515], [16.7976, -2.1219, 9.3923], [7.199, -3.4734, 6.5], [7.199, -0.7704, 6.5], [4.7993, -2.1219, 7.8515], [7.199, -2.1219, 9.3923], [9.5986, -7.7173, 6.5], [9.5986, -5.0143, 6.5], [7.199, -6.3658, 7.8515], [9.5986, -6.3658, 9.3923], [3.5995, 0.0, 8.6219], [1.1998, 0.0, 8.6219], [8.3988, 0.0, 8.6219], [5.9991, 0.0, 8.6219], [10.7984, -4.2438, 8.6219], [8.3988, -4.2438, 8.6219], [13.1981, 0.0, 8.6219], [10.7984, 0.0, 8.6219], [15.5977, -4.2438, 8.6219], [13.1981, -4.2438, 8.6219], [5.9991, -4.2438, 8.6219], [15.5977, 0.0, 8.6219], [20.397, -4.2438, 8.6219], [17.9974, -4.2438, 8.6219], [2.396, 0.7457, 10.716], [11.9863, -4.9625, 10.7171], [14.4174, -6.322, 12.0799], [3.5997, 0.0003, 13.2644], [5.9415, -1.3796, 15.0115], [5.9646, 1.4415, 14.9548], [7.2167, 0.7266, 10.7208], [16.787, -4.9779, 10.7156], [9.5985, 2.1224, 12.0956], [8.4195, 0.0055, 13.5998], [10.8155, -1.4353, 14.9544], [10.7704, 1.4164, 14.9635], [9.6053, -3.5203, 10.7271], [9.5923, -0.7313, 10.7144], [11.9988, -2.1193, 12.092], [10.8034, -4.223, 13.5889], [13.2419, -5.6453, 14.9477], [13.1726, -2.8248, 14.9595], [12.0095, 0.7335, 10.7161], [11.9814, 3.5168, 10.7206], [2.3802, -2.1654, 12.0802], [13.1945, -0.0126, 13.6112], [15.6231, -1.4183, 14.9605], [3.5558, -2.8431, 14.9484], [14.4056, -3.5141, 10.7143], [14.3907, -0.7302, 10.7141], [16.7966, -2.1241, 12.0918], [15.6011, -4.2311, 13.6111], [8.427, 2.8281, 14.9636], [17.9806, -2.8075, 14.9538], [4.8116, -3.5251, 10.7173], [4.8027, -0.7455, 10.7162], [7.2086, -2.1365, 12.072], [5.994, -4.2645, 13.5885], [8.4808, -5.7474, 14.9349], [8.318, -2.7403, 14.9361], [19.2039, -3.513, 10.7146], [7.1927, -4.9673, 10.7269], [9.5886, -6.3509, 12.0724], [20.3762, -4.2489, 13.5999], [13.2334, 2.8029, 14.9549], [10.8578, -7.1076, 15.0114], [3.6005, -0.0008, 15.8968], [11.9931, 2.122, 12.8203], [1.1621, 0.0098, 12.823], [4.8192, -2.149, 12.8211], [6.0369, -0.0095, 12.8227], [7.2013, -6.3712, 12.81], [8.3986, -4.2434, 12.8684], [9.596, -2.116, 12.8106], [10.8076, 0.0012, 12.8138], [11.9785, -6.3385, 12.8204], [13.2017, -4.2352, 12.8089], [14.398, -2.1219, 12.8152], [15.5938, -0.0084, 12.8087], [7.2042, 2.1221, 12.8203], [17.9879, -4.2444, 12.8139]]}}}], "hops, with energies likewise": [{"hop": 1, "from form": 1, "to form": 1, "moves": ["Al goes 3.06 Å, from Al's site to off the sites", "Al goes 3.06 Å, from off the sites to Al's site", "Al goes 2.92 Å, from Al's site to Al's site"], "saddle, eV": {"r²SCAN": 0.44, "PBEsol": 0.53, "RPBE": 0.29}, "r²SCAN Vineyard prefactor from form 1, THz": 0.74}, {"hop": 2, "from form": 1, "to form": 1, "moves": ["Al goes 2.96 Å, from off the sites to Al's site", "Al goes 2.9 Å, from Al's site to off the sites"], "saddle, eV": {"r²SCAN": 0.66, "PBEsol": 0.69, "RPBE": 0.5}, "r²SCAN Vineyard prefactor from form 1, THz": 0.38}], "directions": {"along [1-11]": {"the hops in one period of r²SCAN's route, each in some orientation and sense": [2], "limiting hop": {"r²SCAN": 2, "PBEsol": 2, "RPBE": 2}, "migration barrier, eV": {"r²SCAN": 0.66, "PBEsol": 0.69, "RPBE": 0.5, "spread": "0.19 eV, or 31% of their mean size"}, "activation energy, with its formation, eV": {"r²SCAN": 1.08, "PBEsol": 1.06, "RPBE": 0.82, "spread": "0.27 eV, or 27% of their mean size"}, "rates": {"r²SCAN unstable mode, i THz": 2.2, "r²SCAN Vineyard prefactor from form 1, in the fixed cell, THz": 0.38, "log10 of the passages over one such saddle each way, per second, over the number of defects in the lowest form": {"100 °C": {"r²SCAN": 2.7, "PBEsol": 2.3, "RPBE": 4.9, "spread": 2.6}, "300 °C": {"r²SCAN": 5.8, "PBEsol": 5.5, "RPBE": 7.2, "spread": 1.7}, "400 °C": {"r²SCAN": 6.7, "PBEsol": 6.4, "RPBE": 7.9, "spread": 1.5}}}, "log10 of the defect's own diffusion coefficient at 300 °C, in cm²/s": {"r²SCAN": -8.8, "PBEsol": -9.1, "RPBE": -7.4}, "log10 of δD, in cm³/s": {"100 °C": {"r²SCAN": -24.9, "PBEsol": -24.9, "RPBE": -21.4, "spread": 3.5}, "300 °C": {"r²SCAN": -20.2, "PBEsol": -20.0, "RPBE": -17.8, "spread": 2.4}, "400 °C": {"r²SCAN": -18.8, "PBEsol": -18.6, "RPBE": -16.8, "spread": 2.0}}, "limiting saddle, in r²SCAN": {"moving atoms": [{"element": "Al", "neighbours": {"Al": "1 at 2.55, 1 at 2.56, 1 at 2.65, 1 at 2.79", "Cu": "1 at 2.73"}}, {"element": "Al", "off the straight line": 0.39, "neighbours": {"Al": "1 at 2.55, 1 at 2.58, 1 at 2.63, 1 at 2.85", "Cu": "1 at 2.79"}}], "structure": {"elements, in order": "Al28Cu14Al43Cu14", "positions": [[4.7993, 0.7704, 6.5], [14.3979, -5.0143, 6.5], [11.9983, -6.3658, 7.8515], [14.3979, -6.3658, 9.3923], [9.5986, 0.7704, 6.5], [19.1972, -5.0143, 6.5], [7.199, 2.1219, 7.8515], [9.5986, 2.1219, 9.3923], [11.9983, -3.4734, 6.5], [11.9983, -0.7704, 6.5], [9.5986, -2.1219, 7.8515], [11.9983, -2.1219, 9.3923], [14.3979, 0.7704, 6.5], [2.3997, -0.7704, 6.5], [11.9983, 2.1219, 7.8515], [2.3997, -2.1219, 9.3923], [16.7976, -3.4734, 6.5], [16.7976, -0.7704, 6.5], [14.3979, -2.1219, 7.8515], [16.7976, -2.1219, 9.3923], [7.199, -3.4734, 6.5], [7.199, -0.7704, 6.5], [4.7993, -2.1219, 7.8515], [7.199, -2.1219, 9.3923], [9.5986, -7.7173, 6.5], [9.5986, -5.0143, 6.5], [7.199, -6.3658, 7.8515], [9.5986, -6.3658, 9.3923], [3.5995, 0.0, 8.6219], [1.1998, 0.0, 8.6219], [8.3988, 0.0, 8.6219], [5.9991, 0.0, 8.6219], [10.7984, -4.2438, 8.6219], [8.3988, -4.2438, 8.6219], [13.1981, 0.0, 8.6219], [10.7984, 0.0, 8.6219], [15.5977, -4.2438, 8.6219], [13.1981, -4.2438, 8.6219], [5.9991, -4.2438, 8.6219], [15.5977, 0.0, 8.6219], [20.397, -4.2438, 8.6219], [17.9974, -4.2438, 8.6219], [2.4093, 0.704, 10.7083], [11.9867, -4.9971, 10.6893], [14.4066, -6.3574, 12.07], [3.5899, 0.1041, 13.5142], [6.3903, -1.2951, 14.9828], [6.0042, 1.4993, 14.9195], [7.2104, 0.7317, 10.7093], [16.7976, -4.9527, 10.7001], [9.604, 2.1445, 12.0705], [8.4246, 0.0469, 13.5645], [10.8882, -1.442, 14.9265], [10.8108, 1.357, 14.9513], [9.6057, -3.5233, 10.7154], [9.5885, -0.7376, 10.7049], [11.9942, -2.1531, 12.0875], [10.8047, -4.2488, 13.5749], [13.2252, -5.6947, 14.914], [13.1554, -2.8974, 14.9158], [12.0112, 0.7339, 10.7058], [11.9804, 3.5142, 10.704], [2.4306, -2.139, 12.1109], [13.1147, -0.0504, 13.5225], [15.7208, -1.776, 14.9595], [2.6476, -3.7673, 15.5934], [14.3997, -3.496, 10.6974], [14.4072, -0.6891, 10.7655], [16.7956, -2.1026, 12.0854], [15.5883, -4.2738, 13.5823], [8.4874, 2.7843, 14.9086], [18.118, -2.8978, 14.9905], [4.7937, -3.5148, 10.8124], [4.789, -0.7626, 10.7555], [7.1771, -2.1171, 12.0983], [6.0156, -4.2554, 13.5901], [8.4628, -5.6727, 14.9468], [8.5058, -2.8821, 14.9886], [19.2121, -3.4907, 10.7059], [7.1745, -4.9554, 10.7202], [9.5843, -6.3609, 12.0758], [20.3965, -4.24, 13.5689], [13.192, 2.8277, 14.9092], [10.8099, -7.0803, 14.9339], [3.9055, -1.5538, 15.552], [11.9946, 2.1227, 12.7908], [1.1762, -0.0054, 12.7814], [4.7963, -2.1096, 13.0349], [6.0234, 0.0171, 12.8045], [7.2006, -6.3533, 12.8116], [8.3951, -4.2341, 12.8081], [9.5928, -2.1233, 12.8018], [10.7819, -0.0036, 12.7811], [11.9739, -6.3656, 12.7756], [13.1927, -4.2692, 12.76], [14.4056, -2.1485, 12.7968], [15.5899, -0.0007, 13.0082], [7.2129, 2.1538, 12.7676], [18.0028, -4.2223, 12.7958]]}}}, "across [1-11]": {"the hops in one period of r²SCAN's route, each in some orientation and sense": [1], "limiting hop": {"r²SCAN": 1, "PBEsol": 1, "RPBE": 1}, "migration barrier, eV": {"r²SCAN": 0.44, "PBEsol": 0.53, "RPBE": 0.29, "spread": "0.23 eV, or 55% of their mean size"}, "activation energy, with its formation, eV": {"r²SCAN": 0.87, "PBEsol": 0.9, "RPBE": 0.62, "spread": "0.29 eV, or 36% of their mean size"}, "rates": {"r²SCAN unstable mode, i THz": 1.6, "r²SCAN Vineyard prefactor from form 1, in the fixed cell, THz": 0.74, "log10 of the passages over one such saddle each way, per second, over the number of defects in the lowest form": {"100 °C": {"r²SCAN": 5.9, "PBEsol": 4.7, "RPBE": 7.9, "spread": 3.2}, "300 °C": {"r²SCAN": 8.0, "PBEsol": 7.2, "RPBE": 9.3, "spread": 2.1}, "400 °C": {"r²SCAN": 8.6, "PBEsol": 7.9, "RPBE": 9.7, "spread": 1.8}}}, "log10 of the defect's own diffusion coefficient at 300 °C, in cm²/s": {"r²SCAN": -6.1, "PBEsol": -6.9, "RPBE": -4.9}, "log10 of δD, in cm³/s": {"100 °C": {"r²SCAN": -21.6, "PBEsol": -22.1, "RPBE": -18.2, "spread": 3.9}, "300 °C": {"r²SCAN": -17.5, "PBEsol": -17.9, "RPBE": -15.3, "spread": 2.6}, "400 °C": {"r²SCAN": -16.4, "PBEsol": -16.7, "RPBE": -14.5, "spread": 2.2}}, "limiting saddle, in r²SCAN": {"moving atoms": [{"element": "Al", "off the straight line": 0.13, "neighbours": {"Al": "1 at 2.58, 1 at 2.69, 1 at 2.72, 1 at 2.78", "Cu": "2 at 2.72"}}, {"element": "Al", "off the straight line": 0.2, "neighbours": {"Al": "1 at 2.60, 1 at 2.66, 2 at 2.70", "Cu": "1 at 2.98, 1 at 3.03"}}, {"element": "Al", "off the straight line": 0.36, "neighbours": {"Al": "1 at 2.58, 1 at 2.60, 1 at 2.72, 1 at 2.82, 1 at 2.83", "Cu": "1 at 2.65, 1 at 2.69, 1 at 3.17, 1 at 3.25"}}], "structure": {"elements, in order": "Al28Cu14Al43Cu14", "positions": [[4.7993, 0.7704, 6.5], [14.3979, -5.0143, 6.5], [11.9983, -6.3658, 7.8515], [14.3979, -6.3658, 9.3923], [9.5986, 0.7704, 6.5], [19.1972, -5.0143, 6.5], [7.199, 2.1219, 7.8515], [9.5986, 2.1219, 9.3923], [11.9983, -3.4734, 6.5], [11.9983, -0.7704, 6.5], [9.5986, -2.1219, 7.8515], [11.9983, -2.1219, 9.3923], [14.3979, 0.7704, 6.5], [2.3997, -0.7704, 6.5], [11.9983, 2.1219, 7.8515], [2.3997, -2.1219, 9.3923], [16.7976, -3.4734, 6.5], [16.7976, -0.7704, 6.5], [14.3979, -2.1219, 7.8515], [16.7976, -2.1219, 9.3923], [7.199, -3.4734, 6.5], [7.199, -0.7704, 6.5], [4.7993, -2.1219, 7.8515], [7.199, -2.1219, 9.3923], [9.5986, -7.7173, 6.5], [9.5986, -5.0143, 6.5], [7.199, -6.3658, 7.8515], [9.5986, -6.3658, 9.3923], [3.5995, 0.0, 8.6219], [1.1998, 0.0, 8.6219], [8.3988, 0.0, 8.6219], [5.9991, 0.0, 8.6219], [10.7984, -4.2438, 8.6219], [8.3988, -4.2438, 8.6219], [13.1981, 0.0, 8.6219], [10.7984, 0.0, 8.6219], [15.5977, -4.2438, 8.6219], [13.1981, -4.2438, 8.6219], [5.9991, -4.2438, 8.6219], [15.5977, 0.0, 8.6219], [20.397, -4.2438, 8.6219], [17.9974, -4.2438, 8.6219], [2.4116, 0.7354, 10.7113], [11.9805, -4.9749, 10.707], [14.4015, -6.3431, 12.0953], [3.5439, 0.0465, 13.4342], [6.9001, -1.9362, 14.649], [5.9339, 1.6158, 14.9937], [7.2026, 0.7095, 10.7509], [16.7878, -4.9898, 10.7125], [9.5993, 2.1563, 12.0691], [8.4573, 0.1018, 13.4884], [10.9541, -1.3586, 14.9859], [10.7504, 1.4386, 14.9465], [9.6042, -3.5153, 10.7555], [9.59, -0.7431, 10.734], [11.9902, -2.0988, 12.0885], [10.8256, -4.2474, 13.4972], [13.1511, -5.5793, 14.9532], [13.2273, -2.8058, 14.9324], [12.0068, 0.7225, 10.7108], [11.986, 3.5185, 10.7056], [2.4169, -2.1491, 12.0988], [13.1984, -0.0089, 13.6342], [15.6553, -1.4763, 14.9564], [3.4304, -3.001, 15.0243], [14.4077, -3.5198, 10.705], [14.3945, -0.7253, 10.7084], [16.7989, -2.1605, 12.0696], [15.5854, -4.226, 13.6223], [8.4265, 2.8291, 14.964], [17.9991, -2.8336, 14.9611], [4.8048, -3.4879, 10.7411], [4.7973, -0.7252, 10.784], [7.1935, -2.1327, 11.956], [5.966, -4.3471, 13.489], [8.5056, -5.8455, 14.9761], [9.019, -3.2297, 15.3475], [19.2055, -3.5002, 10.7138], [7.1871, -4.9569, 10.7388], [9.591, -6.3834, 12.0891], [20.403, -4.2602, 13.6339], [13.1981, 2.8017, 14.9339], [10.8667, -7.1746, 14.9697], [4.8036, -0.7576, 15.6398], [11.9882, 2.1135, 12.7885], [1.1858, -0.0256, 12.7786], [4.835, -2.14, 13.0049], [6.0277, -0.0298, 12.9648], [7.2205, -6.3779, 12.8222], [8.3845, -4.2297, 12.8943], [9.5575, -2.1062, 12.925], [10.813, -0.0014, 12.8122], [11.9844, -6.3511, 12.808], [13.1909, -4.2138, 12.7792], [14.4147, -2.1193, 12.7845], [15.5932, -0.01, 12.8052], [7.1761, 2.1338, 12.8215], [17.9979, -4.2468, 12.8187]]}}}}, "for reference, copper's adatom on (111), calculated alike": {"migration barrier, eV": {"r²SCAN": 0.05, "PBEsol": 0.05, "RPBE": 0.05}, "activation energy, with its formation, eV": {"r²SCAN": 0.94, "PBEsol": 0.99, "RPBE": 0.75}}, "run_times": ["r²SCAN relaxation of the crystal, and its stresses in each functional, in the DFT code (6 atoms): 61 s on 16 vCPUs (AMD EPYC).", "r²SCAN relaxation of the clean face in the DFT code (14 atoms): 12 s on 16 vCPUs (AMD EPYC).", "r²SCAN relaxation, 3 runs (98 to 99 atoms): 8 to 14 s each on one H100.", "r²SCAN single point, with a search for lower electronic states, in the DFT code, 4 runs (98 to 99 atoms): 23 to 27 s each on one H100.", "PBEsol single point, with a search for lower electronic states, in the DFT code, 4 runs (98 to 99 atoms): 14 to 18 s each on one H100.", "RPBE single point, with a search for lower electronic states, in the DFT code, 4 runs (98 to 99 atoms): 15 to 21 s each on one H100.", "r²SCAN vibrations in the DFT code (98 atoms): 31 s on one H100.", "search for forms and paths on a learned potential (99 atoms): 461 s on 16 vCPUs (AMD EPYC).", "r²SCAN single points on proposed structures in the DFT code, 3 runs (99 atoms): 9 to 35 s each on one H100.", "r²SCAN climbing-image elastic band in the DFT code, 2 runs (99 atoms): 22 to 32 s each on one H100.", "r²SCAN vibrations, for some of the atoms, in the DFT code, 10 runs (99 atoms): 86 to 118 s each on one H100."]}